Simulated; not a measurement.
{"material": "amorphous Al₀.₈Zr₀.₂O₁.₆ on Ge₇Sn", "family": "amorphous insulators on silicon, germanium and other cubic channels", "design": {"channel": "Ge7Sn", "host": "Al", "guest": "Zr", "share": 0.2, "nitrogen": 0}, "what": "one cell of amorphous Al₀.₈Zr₀.₂O₁.₆", "formula": "Al36Zr9O72", "method": "Quenched from the melt with the learned potential PET-MAD, which also gave the vibrations, and relaxed with its cell in r²SCAN (our DFT code). The gap with vibrations is from one snapshot, so its difference from the gap at rest is noisy. A gap is at Γ. It passes over one filled level for every 20 anions, and up to as many empty ones that are spread over fewer than ten atoms. Our DFT code is version 0.2.0, and VASP is version 6.6.1, in our patched build r10. PET-MAD gives forces in two ways, as the gradient of its energy and by a quicker direct prediction, which needn't agree with it. This cell was quenched with the gradient, and the glasses in the method's own check against measurements with the direct forces. The optical permittivity is from r²SCAN in VASP.", "check_against_measurements": {"summary": "This method failed its check, against internal photoemission from one group on 12 channels and photoemission from seven groups on silicon. Between channels, a change in the insulator's conduction edge over the channel's valence edge was 0.68 eV off (root mean square), where 0.5 was allowed and predicting no change gives 0.70. A change of insulator was 0.69 eV off for electrons, against 0.64, and 0.87 for holes, against 0.92. Without silica, both were about twice as far off as predicting no change. Against internal photoemission, the conduction edges of insulators other than silica lay 0.5 eV too low on silicon, on average, and 0.5 eV too high on germanium. Barriers for holes were 0.7 eV too high on average, and Al₂O₃'s and HfO₂'s on silicon 0.9 to 2.3 eV too high. Nine of the alloy channels weren't compared, SiGe among them. The channel's gap, which the barrier for electrons subtracts, is unchecked, as are the density, the permittivity and the bonds.", "properties": {}}, "caveats": ["By our own rule, a cell is partly crystallised if its cations' strongest Bragg peak is over half a perfect crystal's. Glassy ones have 0.15 to 0.4 of it, and some lie between.", "The hybrid's gaps of these glasses can miss those of real films by about 2 eV either way. Silica's is 9.9 eV against a measured 8.9 (Afanas'ev and Stesmans, 2000)."], "quench_ps": 14.4, "partly_crystallised": false, "density_g_cm3": 3.552, "optical_permittivity_zz": 3.06, "gap_ev": {"r2scan": 4.706, "hse06": 5.824, "dielectric_dependent_pbe0": 7.338, "dielectric_dependent_pbe0_with_vibrations": 7.202}, "cations": {"Al": {"anions_around": 4.5, "median_bond_angstrom": 1.802}, "Zr": {"anions_around": 6.333, "median_bond_angstrom": 2.15}}, "largest_force_left_ev_angstrom": 0.022, "structure_from_learned_potential": {"lattice_angstrom": [[11.148, 0.0, 0.0], [0.0, 11.148, 0.0], [0.0, 0.0, 11.148]], "sites_fractional": [["O", 0.7893, 0.7497, 0.0174], ["Al", 0.0323, 0.0281, 0.9567], ["O", 0.5297, 0.3238, 0.7961], ["O", 0.9888, 0.5115, 0.6903], ["Al", 0.0707, 0.8846, 0.1964], ["O", 0.0919, 0.181, 0.9774], ["Al", 0.4423, 0.1975, 0.7519], ["O", 0.885, 0.3589, 0.8857], ["O", 0.9522, 0.0828, 0.4998], ["Al", 0.8691, 0.8807, 0.7515], ["O", 0.5592, 0.8528, 0.6234], ["O", 0.7242, 0.1828, 0.811], ["O", 0.0193, 0.0135, 0.1128], ["O", 0.1711, 0.7487, 0.2789], ["O", 0.3916, 0.672, 0.6107], ["O", 0.156, 0.1089, 0.5924], ["O", 0.7656, 0.9435, 0.1795], ["O", 0.4952, 0.3814, 0.0989], ["Al", 0.2412, 0.127, 0.2547], ["Al", 0.1011, 0.8419, 0.7745], ["O", 0.308, 0.1648, 0.8319], ["O", 0.7099, 0.2687, 0.5674], ["O", 0.1544, 0.3014, 0.4751], ["O", 0.7522, 0.9674, 0.67], ["O", 0.3986, 0.2262, 0.6027], ["Al", 0.1147, 0.5861, 0.6336], ["Zr", 0.4883, 0.6763, 0.2056], ["O", 0.8024, 0.7449, 0.6727], ["Al", 0.7448, 0.1071, 0.1663], ["Al", 0.2732, 0.8535, 0.3489], ["O", 0.3832, 0.8291, 0.2242], ["Al", 0.3367, 0.6987, 0.7547], ["O", 0.6212, 0.6928, 0.4853], ["Al", 0.6316, 0.3942, 0.2215], ["Al", 0.4454, 0.9384, 0.1347], ["O", 0.9364, 0.3317, 0.443], ["O", 0.6766, 0.0464, 0.0163], ["Al", 0.7032, 0.8087, 0.5651], ["O", 0.148, 0.3743, 0.8157], ["Zr", 0.169, 0.6072, 0.1574], ["O", 0.4892, 0.0457, 0.7679], ["O", 0.2202, 0.4306, 0.2278], ["O", 0.189, 0.5646, 0.4971], ["Al", 0.874, 0.6123, 0.6155], ["O", 0.5727, 0.1078, 0.4728], ["Al", 0.4575, 0.0382, 0.3974], ["O", 0.3543, 0.5813, 0.1303], ["Al", 0.4754, 0.7662, 0.5115], ["O", 0.2055, 0.9725, 0.2503], ["Al", 0.6091, 0.947, 0.7396], ["Al", 0.7355, 0.5884, 0.0132], ["O", 0.7766, 0.4787, 0.6277], ["O", 0.5717, 0.5383, 0.2711], ["O", 0.7521, 0.9003, 0.441], ["O", 0.1442, 0.8697, 0.4615], ["Al", 0.0712, 0.9821, 0.5464], ["Al", 0.2105, 0.2599, 0.9082], ["O", 0.9518, 0.8339, 0.3024], ["O", 0.3836, 0.5576, 0.8481], ["O", 0.4162, 0.7942, 0.8596], ["O", 0.437, 0.4449, 0.5124], ["O", 0.2505, 0.8382, 0.7277], ["Al", 0.4939, 0.2081, 0.1903], ["Zr", 0.5056, 0.455, 0.9279], ["O", 0.3675, 0.9911, 0.014], ["O", 0.4021, 0.8999, 0.4445], ["O", 0.8517, 0.6224, 0.4496], ["Zr", 0.3285, 0.9694, 0.8485], ["O", 0.897, 0.5624, 0.9973], ["O", 0.0358, 0.5574, 0.2852], ["Al", 0.3369, 0.3876, 0.1322], ["Al", 0.5452, 0.7658, 0.937], ["Al", 0.7101, 0.8908, 0.0374], ["O", 0.9732, 0.776, 0.8436], ["O", 0.0063, 0.92, 0.675], ["O", 0.9494, 0.2682, 0.6755], ["O", 0.7043, 0.7172, 0.2634], ["O", 0.9813, 0.3494, 0.1465], ["O", 0.0544, 0.7648, 0.0883], ["Al", 0.2641, 0.1981, 0.5241], ["Al", 0.8019, 0.3856, 0.4999], ["Al", 0.6974, 0.6004, 0.375], ["Zr", 0.7645, 0.0829, 0.4838], ["O", 0.4899, 0.0513, 0.2371], ["O", 0.1453, 0.9536, 0.8836], ["O", 0.573, 0.6258, 0.0099], ["Zr", 0.034, 0.7039, 0.4052], ["O", 0.6801, 0.4861, 0.8789], ["O", 0.6521, 0.86, 0.8685], ["O", 0.8921, 0.999, 0.8833], ["O", 0.14, 0.5664, 0.9911], ["O", 0.7401, 0.4549, 0.1121], ["O", 0.0172, 0.6993, 0.5857], ["O", 0.8589, 0.1738, 0.0629], ["Al", 0.9471, 0.7115, 0.986], ["Al", 0.0219, 0.2238, 0.5436], ["Al", 0.7886, 0.1128, 0.93], ["Al", 0.997, 0.3774, 0.7728], ["O", 0.3247, 0.1313, 0.3932], ["O", 0.5062, 0.3058, 0.3154], ["O", 0.6469, 0.2339, 0.1627], ["O", 0.5575, 0.8378, 0.0808], ["O", 0.1029, 0.2001, 0.2521], ["O", 0.1971, 0.6158, 0.7604], ["O", 0.7846, 0.1279, 0.3217], ["Al", 0.7919, 0.8436, 0.2955], ["Al", 0.2282, 0.5053, 0.8788], ["O", 0.2996, 0.3778, 0.9746], ["O", 0.3356, 0.2206, 0.1603], ["Al", 0.8807, 0.4099, 0.0417], ["Zr", 0.5365, 0.306, 0.487], ["Al", 0.3482, 0.5698, 0.4931], ["Al", 0.0091, 0.1877, 0.1223], ["Zr", 0.7336, 0.348, 0.7636], ["Zr", 0.0688, 0.3769, 0.3171], ["O", 0.399, 0.6758, 0.385], ["O", 0.7069, 0.4275, 0.3829]]}, "structure_after_r2scan": {"lattice_angstrom": [[11.176, -0.113, 0.036], [-0.113, 11.074, 0.003], [0.036, 0.003, 11.124]], "sites_fractional": [["O", 0.7897, 0.7511, 0.0193], ["Al", 0.032, 0.0283, 0.9556], ["O", 0.5315, 0.3241, 0.7947], ["O", 0.9878, 0.5099, 0.6919], ["Al", 0.0693, 0.8861, 0.195], ["O", 0.0914, 0.1821, 0.9774], ["Al", 0.4429, 0.1972, 0.7497], ["O", 0.8841, 0.3573, 0.8875], ["O", 0.9538, 0.0834, 0.4975], ["Al", 0.8686, 0.8822, 0.7522], ["O", 0.5592, 0.8547, 0.623], ["O", 0.7216, 0.179, 0.8107], ["O", 0.0169, 0.0131, 0.1117], ["O", 0.1709, 0.7467, 0.2812], ["O", 0.3903, 0.6715, 0.6093], ["O", 0.156, 0.1104, 0.5945], ["O", 0.7638, 0.9448, 0.1812], ["O", 0.4961, 0.3784, 0.0961], ["Al", 0.2391, 0.1282, 0.2543], ["Al", 0.1001, 0.8432, 0.7725], ["O", 0.3089, 0.1654, 0.8311], ["O", 0.7118, 0.2678, 0.5693], ["O", 0.1564, 0.3008, 0.4735], ["O", 0.7531, 0.9671, 0.6691], ["O", 0.4004, 0.2246, 0.6008], ["Al", 0.1146, 0.5846, 0.6338], ["Zr", 0.4899, 0.6758, 0.2081], ["O", 0.8029, 0.7454, 0.6724], ["Al", 0.7433, 0.1087, 0.1674], ["Al", 0.271, 0.8564, 0.3475], ["O", 0.3799, 0.8257, 0.2225], ["Al", 0.3359, 0.6996, 0.7534], ["O", 0.6217, 0.692, 0.4883], ["Al", 0.6314, 0.3936, 0.2202], ["Al", 0.4437, 0.937, 0.1336], ["O", 0.9372, 0.334, 0.4474], ["O", 0.6758, 0.0466, 0.0176], ["Al", 0.7036, 0.8107, 0.5673], ["O", 0.1491, 0.3734, 0.8152], ["Zr", 0.1709, 0.6066, 0.1581], ["O", 0.4898, 0.0463, 0.767], ["O", 0.221, 0.431, 0.2301], ["O", 0.1887, 0.5623, 0.497], ["Al", 0.8745, 0.6127, 0.6172], ["O", 0.5738, 0.1095, 0.4703], ["Al", 0.4566, 0.0404, 0.3963], ["O", 0.3576, 0.5758, 0.1299], ["Al", 0.4766, 0.7661, 0.5104], ["O", 0.2043, 0.9723, 0.2472], ["Al", 0.6095, 0.9494, 0.7403], ["Al", 0.7358, 0.5881, 0.0126], ["O", 0.7758, 0.4791, 0.6302], ["O", 0.5731, 0.5362, 0.2701], ["O", 0.7533, 0.9015, 0.4414], ["O", 0.1435, 0.8719, 0.4605], ["Al", 0.0708, 0.9838, 0.5453], ["Al", 0.2117, 0.2594, 0.9073], ["O", 0.9514, 0.8331, 0.3014], ["O", 0.3845, 0.5586, 0.8457], ["O", 0.4159, 0.7946, 0.8588], ["O", 0.4367, 0.4432, 0.5122], ["O", 0.2496, 0.8381, 0.7269], ["Al", 0.492, 0.2096, 0.1859], ["Zr", 0.5042, 0.4555, 0.9262], ["O", 0.3676, 0.9902, 0.0135], ["O", 0.4023, 0.8986, 0.4421], ["O", 0.8513, 0.6203, 0.4498], ["Zr", 0.3282, 0.9691, 0.848], ["O", 0.8974, 0.5639, 0.9958], ["O", 0.0353, 0.5562, 0.2845], ["Al", 0.3379, 0.3915, 0.1327], ["Al", 0.5436, 0.765, 0.9362], ["Al", 0.7093, 0.8911, 0.0388], ["O", 0.9722, 0.7771, 0.8439], ["O", 0.0057, 0.9208, 0.6743], ["O", 0.9521, 0.2642, 0.6786], ["O", 0.7022, 0.7185, 0.2651], ["O", 0.9825, 0.3506, 0.1468], ["O", 0.0571, 0.7649, 0.0881], ["Al", 0.2652, 0.1991, 0.5236], ["Al", 0.8027, 0.3879, 0.5016], ["Al", 0.6952, 0.6001, 0.3764], ["Zr", 0.7657, 0.0862, 0.4842], ["O", 0.4876, 0.0519, 0.2354], ["O", 0.1445, 0.9547, 0.8825], ["O", 0.5734, 0.6248, 0.0081], ["Zr", 0.0328, 0.7032, 0.4048], ["O", 0.681, 0.4847, 0.8813], ["O", 0.6521, 0.8609, 0.8686], ["O", 0.8911, 0.9998, 0.8833], ["O", 0.1426, 0.5636, 0.993], ["O", 0.7427, 0.4561, 0.1144], ["O", 0.0189, 0.6982, 0.5861], ["O", 0.8583, 0.1748, 0.0635], ["Al", 0.9466, 0.7143, 0.9874], ["Al", 0.0242, 0.2243, 0.5455], ["Al", 0.7888, 0.1138, 0.9302], ["Al", 0.9974, 0.3756, 0.7752], ["O", 0.3226, 0.1291, 0.3926], ["O", 0.5033, 0.3053, 0.314], ["O", 0.6468, 0.2341, 0.1643], ["O", 0.5559, 0.8364, 0.0812], ["O", 0.1009, 0.1986, 0.2527], ["O", 0.1966, 0.6146, 0.761], ["O", 0.7866, 0.1314, 0.3216], ["Al", 0.7924, 0.8451, 0.2963], ["Al", 0.2295, 0.505, 0.8789], ["O", 0.3011, 0.3786, 0.9739], ["O", 0.3336, 0.2219, 0.1597], ["Al", 0.8818, 0.411, 0.0429], ["Zr", 0.5399, 0.3083, 0.4842], ["Al", 0.3477, 0.5668, 0.4926], ["Al", 0.0081, 0.1878, 0.1226], ["Zr", 0.7319, 0.3464, 0.7653], ["Zr", 0.0686, 0.3762, 0.3181], ["O", 0.4045, 0.6713, 0.3841], ["O", 0.7032, 0.4257, 0.3876]]}, "run_times": ["r²SCAN and HSE06 on the channel's crystal in our DFT code (8 atoms): 55 s on 16 vCPUs (Intel Xeon).", "melt and quench of the insulator on the channel with PET-MAD, 10 runs (260 atoms): 1,237 to 2,279 s each on 16 vCPUs (AMD EPYC).", "r²SCAN relaxation of the stack in our DFT code, 10 runs (260 atoms): 225 to 798 s each on 16 vCPUs (AMD EPYC, Intel Xeon).", "melt, quench and vibrations of the glass with PET-MAD, on its energy's gradient, 6 runs (117 atoms): 4,792 to 5,523 s each on 4 vCPUs (AMD EPYC).", "r²SCAN relaxation of the glass in our DFT code, 6 runs (117 atoms): 91 to 323 s each on 16 vCPUs (AMD EPYC, Intel Xeon).", "levels of the glass in our DFT code, once with HSE06 and twice with dielectric-dependent PBE0, 6 runs (117 atoms): 148 to 467 s each on 16 vCPUs (AMD EPYC, Intel Xeon)."]}